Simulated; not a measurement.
{"formula": "Ba3PtAu2", "space_group": "Cmmm", "property": "Mössbauer parameters", "of": {"nucleus": "197Au"}, "method": {"name": "r²SCAN", "program": "dft", "known_error": "Those of linear gold(I) were 11 to 38% too small, and those of square-planar gold(III) up to 1.9 mm/s off, most of all where the measured one is near zero."}, "notes": ["Spin–orbit coupling is left out, which can move the gradients at and beside Pt and Au. In our tests it moved some heavy elements' by next to nothing, and Bi's in Bi₂Se₃ by over half.", "Where the asymmetry is near 1, the signs and Vzz's axis say little.", "The line was fitted to shifts from −1.47 to +2.45 mm/s, so one outside that range may be further off."], "caution": "Some of these results are doubtful; see the notes after them.", "values": {"sites": {"Au1": {"isomer_shift_mm_per_s": null, "quadrupole_splitting_mm_per_s": -0.47, "Vzz_1e21_V_per_m2": -4.41, "asymmetry": 0.05, "Vzz_axis": "along c"}, "Au2": {"isomer_shift_mm_per_s": null, "quadrupole_splitting_mm_per_s": -0.36, "Vzz_1e21_V_per_m2": -3.36, "asymmetry": 0.28, "Vzz_axis": "along b"}, "Au3": {"isomer_shift_mm_per_s": null, "quadrupole_splitting_mm_per_s": 0.49, "Vzz_1e21_V_per_m2": 4.11, "asymmetry": 0.89, "Vzz_axis": "along c"}}}, "structure": {"cell": {"a": 5.558, "b": 16.636, "c": 7.862}, "sites": [["Ba", "4k", 0, 0, 0.2442], ["Ba", "8n", 0, 0.3294, 0.2381], ["Pt", "4i", 0, 0.1621, 0], ["Au", "2b", 0.5, 0, 0], ["Au", "2c", 0.5, 0, 0.5], ["Au", "4j", 0, 0.1662, 0.5]], "relaxed_in": "r²SCAN", "starting_structure": "a calculated one from the Alexandria database"}, "ground_state": {"method": "r²SCAN", "program": "dft", "energy_above_hull_meV_per_atom": 33, "magnetic_order": "none"}, "notes_on_the_results": {"notes": ["The parameters are for atoms at rest. Velocities are for the γ ray of 77.3 keV. The splitting has the sign of eQVzz, for the ground level's tabulated quadrupole moment Q of +547 mb (Stone, IAEA, INDC(NDS)-0833, 2021). A site's number counts its element's sites in the structure's order.", "At Au1 the isomer shift comes out as +8.01 mm/s.", "At Au2 the isomer shift comes out as +7.40 mm/s.", "At Au2, a coarser mesh of k-points changes the quadrupole splitting by 0.02 mm/s.", "At Au3 the isomer shift comes out as +7.67 mm/s.", "By Löwdin's projections in the DFT code, Au1's d orbitals hold 9.72 electrons, and dxy + dx²−y² − (dxz + dyz)/2 − dz² is 0.00, with z along the axis of Vzz; Au2's d orbitals hold 9.73 electrons, and dxy + dx²−y² − (dxz + dyz)/2 − dz² is −0.01, with z along the axis of Vzz; Au3's d orbitals hold 9.72 electrons, and dxy + dx²−y² − (dxz + dyz)/2 − dz² is 0.00, with z along the axis of Vzz. These counts move charge from anions to cations, so they compare only between sites with like neighbours, and to about 0.03 electron. A positive imbalance makes Vzz more positive, but uneven p orbitals, which aren't counted, often outweigh it.", "The isomer shift is against a source in Pt, from the density at the nucleus by a straight line that is fitted to the measured shifts of 12 sites. It misses those by nearly a fifth of their range, so the shift isn't given as a value."]}, "run_times": {"this_property": ["r²SCAN single point with electric field gradients (12 atoms, 540 k-points): 2.8 min on 4 vCPUs (Intel Xeon).", "r²SCAN single point with electric field gradients on a coarser k-mesh as a check (12 atoms, 300 k-points): 2.0 min on 4 vCPUs (Intel Xeon).", "r²SCAN single point (12 atoms, 300 k-points): 29 s on 16 vCPUs (Intel Xeon).", "Together these used 27 vCPU-minutes."]}}